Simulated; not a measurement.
{"material": "amorphous Co₆₆B₂₂Ta₁₂", "nominal_atomic_percent": {"B": 22.0, "Co": 66.0, "Ta": 12.0}, "how_its_cells_were_made": "The learned potential PET-OMat-S 1.0 cooled 4 melts of about 100 atoms (starting temperature 3400 to 4100 K) at 94 to 110 K/ps, with its pressure corrected to DFT's, to 45% of their starting temperature, and then to 300 K in a few ps. VASP, in r²SCAN at one k-point, with collinear spin from a ferromagnetic start, then relaxed each glass's atoms and volume at 0 K. So fast a quench leaves more disorder than a real glass has, and the composition may really crystallise or unmix.", "cell": "Number 1 of 4. One cell's values scatter about the glass's.", "atoms_in_the_cell": {"B": 22, "Co": 66, "Ta": 12}, "structure": {"method": "A learned potential's quench, relaxed in r²SCAN by VASP.", "cubic_cell_side_angstrom": 10.139, "positions_angstrom": {"B": [[1.47, 1.21, 2.79], [4.71, 1.2, 3.01], [4.09, 0.96, 8.02], [4.45, 0.71, 1.14], [6.04, 0.87, 0.23], [3.02, 3.94, 4.39], [0.14, 5.38, 8.64], [8.87, 3.7, 6.1], [6.34, 4.02, 2.05], [4.66, 7.48, 4.4], [4.41, 3.99, 7.21], [7.64, 6.38, 4.22], [1.58, 2.88, 7.73], [9.53, 6.47, 1.28], [4.84, 7.59, 7.65], [10.11, 8.13, 1.24], [2.72, 9.89, 8.15], [3.47, 2.71, 7.99], [8.76, 8.4, 7.59], [9.01, 0.96, 5.23], [7.64, 0.98, 1.31], [3.21, 10.09, 5.14]], "Co": [[2.28, 2.79, 9.7], [9.77, 4.68, 2.34], [8.79, 5.37, 10.01], [0.72, 9.19, 2.78], [6.56, 3.47, 4.0], [7.47, 2.19, 9.77], [1.09, 4.86, 0.52], [7.65, 5.49, 2.27], [1.9, 4.48, 2.81], [3.31, 4.17, 1.09], [8.29, 2.98, 1.76], [6.78, 8.15, 8.1], [8.97, 9.33, 4.26], [0.08, 2.11, 6.37], [0.81, 8.98, 8.64], [4.62, 4.92, 5.48], [1.02, 2.89, 4.2], [7.56, 2.11, 6.13], [9.59, 1.16, 2.98], [5.13, 5.49, 1.45], [1.36, 6.77, 2.5], [5.96, 9.73, 1.83], [7.32, 4.96, 5.62], [0.67, 7.03, 7.11], [4.55, 1.97, 9.67], [3.12, 1.78, 4.19], [0.4, 4.42, 6.98], [4.47, 3.66, 3.14], [3.01, 6.37, 0.47], [8.64, 6.25, 7.73], [1.01, 1.04, 8.37], [8.95, 8.06, 9.58], [5.96, 7.22, 5.82], [7.48, 9.79, 9.91], [4.45, 4.29, 9.3], [2.99, 9.99, 2.61], [5.0, 6.75, 9.54], [8.44, 7.48, 5.74], [2.89, 7.81, 8.46], [8.85, 3.06, 4.24], [8.12, 3.89, 7.91], [8.41, 9.29, 1.94], [1.98, 5.53, 5.29], [9.12, 7.27, 3.06], [6.83, 8.19, 3.6], [0.75, 2.69, 1.6], [2.75, 8.24, 4.16], [3.1, 2.05, 1.77], [9.91, 9.54, 6.43], [2.07, 8.54, 0.85], [4.94, 9.68, 4.24], [5.81, 5.9, 3.68], [6.04, 3.01, 8.0], [0.6, 7.8, 4.84], [0.81, 6.91, 9.78], [3.47, 5.94, 3.48], [4.44, 9.43, 6.82], [6.16, 0.69, 8.07], [3.5, 7.04, 6.16], [5.92, 2.15, 1.76], [2.63, 1.16, 6.63], [2.68, 3.45, 6.2], [6.71, 4.44, 0.02], [2.04, 8.93, 6.44], [1.14, 0.38, 4.7], [2.62, 0.4, 10.1]], "Ta": [[7.14, 1.0, 3.65], [4.77, 9.25, 9.5], [8.71, 0.77, 8.06], [10.13, 0.39, 0.6], [4.42, 7.86, 2.11], [6.08, 5.59, 7.73], [6.97, 7.39, 0.76], [7.03, 9.62, 6.03], [2.52, 5.23, 8.15], [5.04, 1.99, 5.8], [9.96, 3.12, 9.37], [9.78, 5.43, 4.75]]}}, "density": {"method": "The volume that VASP's r²SCAN gave after the learned potential's quench.", "known_error": "Against 31 measured amorphous metals it was 3% high on average, and its root-mean-square error in a change was 9%.", "g_per_cm3": 10.0}}